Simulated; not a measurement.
{"formula": "Tl2Ce2MnS6", "space_group": "C2/m", "property": "refractive index and optical absorption", "method": {"name": "r²SCAN+rVV10 by independent particles, moved to HSE06's gap, without excitons, local fields, phonons or spin–orbit coupling", "program": "dft", "known_error": "We have no test on magnets, and in our tests on 54 other crystals with direct gaps over 1.2 eV, it missed the refractive index measured below the gap by 3% on average."}, "notes": ["Spin–orbit coupling, which is left out, narrows the band gap by an estimated 0.05 eV, and may move the onsets by as much.", "HSE06 can hold up moments and open a false gap in a compound that is really a metal, as many with one d electron or a mixed valence are.", "The onsets share the error of HSE06's gap. In our tests on 44 magnetic insulators of 3d metals, HSE06 missed the measured gap, mostly an edge of absorption, by 0.7 eV on average, and was usually too wide.", "Coordinates of k are in the reciprocal axes of the conventional cell.", "The remaining notes are on the crystal's structure and ground state.", "r²SCAN leaves the 4f electron of trivalent Ce at the Fermi level, which can make an insulator a metal. A partly filled 4f shell has several states in r²SCAN, and a calculation can end in one that is up to 0.1 eV per atom above the lowest.", "Without a U, the gap in r²SCAN+rVV10 of a compound with moments on an open d shell can be several times too narrow.", "r²SCAN+rVV10 can choose the wrong magnetic order, or give one to a crystal that really has none."], "caution": "Some of these results are doubtful; see the notes after them.", "values": {"refractive_index_at_long_wavelengths": 2.77, "electronic_permittivity": 7.69, "refractive_index_at_589_nm": 2.72, "refractive_index_at_589_nm_by_polarisation": {"along b": 2.55, "at 28° from a": 2.71, "at 11° from c": 2.96}, "birefringence_at_long_wavelengths": 0.187, "birefringence_at_589_nm": 0.414, "abbe_number": null, "onset_of_direct_absorption_at_1_per_μm_eV": 1.57, "onset_above_band_gap_eV": 0.09, "onset_of_direct_absorption_at_10_per_μm_eV": 1.67, "direct_absorption_at_589_nm_per_μm": 13, "efficiency_of_an_ideal_solar_cell_0.5_μm_thick_by_direct_absorption_percent": 29.1}, "structure": {"cell": {"a": 6.824, "b": 11.801, "c": 7.738, "beta": 106.93}, "sites": [["Tl", "4g", 0, 0.1665, 0], ["Ce", "4h", 0, 0.334, 0.5], ["Mn", "2c", 0, 0, 0.5], ["S", "4i", 0.2509, 0, 0.308], ["S", "8j", 0.2278, 0.1634, 0.6968]], "relaxed_in": "r²SCAN+rVV10", "starting_structure": "a calculated one from the Alexandria database"}, "ground_state": {"method": "r²SCAN+rVV10", "program": "dft", "energy_above_hull_meV_per_atom": 86, "magnetic_order": "ferromagnetic"}, "notes_on_the_results": {"notes": ["Every transition is moved up by 0.93 eV, which makes the least direct gap 1.54 eV, as in HSE06. The band gap in HSE06 is 1.48 eV, and without phonons nothing is absorbed between the two.", "The transition across r²SCAN+rVV10's least direct gap, at a point near k = (0, 0.58, 0), is forbidden or nearly so: its Kane energy 2|p|²/m is under 0.01 eV. No transition at that point up to 3.0 eV higher has a mean Kane energy of 1 eV.", "The polarisations' onsets lie close together: their spread, from where one reaches 1 per μm to where all do, is 0.02 eV.", "Up to 9 eV, the mean ε₂, smoothed by 0.1 eV, has peaks of 4.8 at 1.8 eV and 8.2 at 6.3 eV.", "Light of 589 nm lies above the direct gap, so the index there is the real part of a complex one, which we haven't tested and which can change fast with the wavelength. The mean index doesn't rise from 656 nm to 486, where it is 3.01 and 2.80, so it has no Abbe number.", "Sunlight (AM1.5G) offers 29.6 mA/cm² above the band gap of 1.48 eV, of which a film 500 nm thick on a mirror, with no reflection at its front, absorbs 26.7 by direct transitions. With only the radiative loss of a perfect absorber with that gap, a film's efficiency would be 29.1%. That is as uncertain as the absorption near the edge.", "The shift exceeds the gap that it corrects, so the strength of the absorption near the edge is uncertain. Where that absorption is strong, the index is uncertain too, even at long wavelengths. In a magnet one shift for all transitions is crude, and those within an ion's own shell, which colour many such crystals, are missing. If p, d or f levels of Tl form a band edge, spin–orbit coupling mixes them, which can brighten a weak or forbidden transition, though not one that parity forbids. r²SCAN+rVV10 misplaces the f levels of Ce, so the transitions from or to them are unreliable.", "The remaining notes are on the crystal's structure and ground state.", "Its Ce comes out tetravalent, with no moment, which is doubtful in a compound without N, O, F or Cl: in our tests Ce was trivalent in all 30 such compounds that had a gap and a measured structure, though most of their formulas ask for that. So the real crystal, if it exists, may have moments on Ce, and then a narrower gap or none, whatever the method's usual error."]}, "run_times": {"this_property": ["HSE06 single point with band energies (11 atoms, 3×3×3 k-mesh, bands at 9 k-points, spin-polarised): 4.0 min on 16 vCPUs (Intel Xeon).", "r²SCAN+rVV10 single point with independent-particle optics, 2 runs (11 atoms, 192 k-points, spin-polarised): 76 s (1 k-point for the optics, 47 empty bands) and 13 min (83 empty bands, k·p interpolation between the k-points) on 16 vCPUs (Intel Xeon).", "Together these used 5.0 vCPU-hours."]}}